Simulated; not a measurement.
{"film": "Ir", "face": "Ir(211)", "precursor": "Ir(MeCp)(cod)", "co_reactants": ["HCOOH"], "abbreviations": {"MeCpH": "1-methylcyclopentadiene, C6H8", "MeCp": "methylcyclopentadienyl, C6H7", "cod": "1,5-cyclooctadiene, C8H12"}, "about": "A calculated cycle of thermal atomic layer deposition (ALD), in growth on one face of the film itself, so it says nothing of nucleation on another material. Its values are calculated, and use a measurement only where they say so. The precursor and the process may never have been tried, and volatility wasn't calculated. * marks an adsorbed species, (g) a gas and (s) a solid. Formulas show which atoms are joined, and no multiple bonds.", "caveat": "In rev-vdW-DF2's tests of this slab with Cl, CO and an adatom, a finer k-mesh than the energies' moved an energy of adsorption by up to 0.008 eV (0.4%), a wider cell (where the site was the same) by 0.009 eV (0.5%), and more held layers by 0.02 eV (1.2%), where the percentages are of those energies' mean size.", "series": ["Thermal ALD on Ir(211) with HCOOH, in which the metal's precursor changes", "Thermal ALD on Ir(211) from Ir(MeCp)(cod), in which the co-reactant changes", "Thermal ALD from Ir(MeCp)(cod) and HCOOH, in which the film or its face changes"], "conditions": "Ir(MeCp)(cod) at 10 Pa for 2 s, then HCOOH at 100 Pa for 10 s, each followed by 5 s in vacuum.", "method": {"slab": "The slab was cut from the crystal at rev-vdW-DF2's lattice (a = 3.859 Å), and is 8.5 Å thick, with its lowest 50% of atoms held. It has (111) terraces three atoms wide, between (100) steps.", "dft": "Plane-wave PAW DFT in our DFT code. Each adsorbed fragment and each step was calculated alone on a slab about 11 to 14 Å wide. Learned potentials proposed poses and paths, and rev-vdW-DF2 gave the structures and the adsorbates' harmonic vibrations. r²SCAN+rVV10, optB88-vdW and RPBE are single points on those. optB88-vdW is close kin to rev-vdW-DF2, so their agreement shows little. RPBE has no dispersion, and can leave a molecule unbound on those structures, which acts as a false barrier to its landing, so its kinetics means little for bulky precursors.", "network": "The steps were listed by rule: the loss of each ligand, the scissions of small fragments, chosen transfers of H and of ligands, and the ways to volatile products. A step outside that list may be faster. A metal complex or silane that any of our cycles doses is taken only in the pose in which it lands, even where a step makes it on the face. Some have a form that is lower by 0.2 to about 2 eV, so such a step can be far too slow. A larger ligand breaks down only by the one or two routes that a rough search with the learned potential PET-MAD found easiest, and takes H in one order. That choice matters: for one Ru precursor, adding other cycles' carbon fragments cut the growth 7 to 600 times, and the precursor's own deposition thousands of times.", "rates": "Harmonic transition-state theory, on the adsorbates' own modes less a saddle's lowest, with those under 50 cm⁻¹ raised to that, and ideal gases with their full entropy. There's no tunnelling, and equivalent paths count once. Diffusion and a molecule's landing in its adsorbed state are assumed to have no barrier. An atom joins or leaves a solid, with no barrier, as a bare adatom. On a flat face a lone one usually lies well above the solid, so the last ligand may leave more easily at a real step or island. A metal atom can also do so with one of the face's O, as at a kink, and in a further run with one halogen. Either can give etching, which may or may not be real. Where DFT's layers of a compound film's own elements, or of Al or Zn, gather into islands, atoms also pass straight between those and the solids, which can speed etching as well as growth, though a step's values are a lone adatom's. Other atoms first have to leave theirs.", "simulation": "Our own mean-field rate equations, with 15 sites a nm² and nothing fitted to measurements, ran from the clean face for up to 100 cycles. Residues can go on building up for thousands, so even a growth that isn't marked as still changing may later fall, or stop. By-products never return, one with a metal, Si or B but no C or H leaves no faster than its vapour pressure in that functional allows (where it isn't also a reactant, and the calculated solids and 100 Pa of O2 can make it up; RPBE's is often many powers of ten above the others', and can give false etching), and the face keeps its structure. In a cycle, residues stay on top and block the face, and a solid that their chemical potentials favour is only noted. The precursor was also run by itself, on the steps that all its cycles on this face share, and once more with its metal's carbides, nitrides, oxides and phosphides free to grow and one atomic layer of the film within reach. Any carbon of its own can also become graphite, with no barrier, in a third such run, and in no other. In those three its own O, and its N except on a nitride, are crowded as its other fragments are. No other solid has a surface of its own, so the model can miss the growth of an oxide that ends a real window. The cycles ended sooner only where they repeated exactly, or were very slow to integrate. Any others are marked as still changing if their deposit varied by over 5% plus 0.005 atoms a nm² in the last 30, unless they swing. A swing's mean can depend on the time steps. Bare foreign adatoms that are under 1e-20 a site name no solid, unless the face also holds islands of them, or bare carbon chains.", "crowding": "A fragment's binding weakens as in DFT's layers of it, or of one with the same two or more atoms other than H, and steeply beyond the densest, which a small cell can make too sharp for a large ligand. Any other, and NH3, is raised by the layer's spreading pressure times its van der Waals footprint, and if it's volatile by at most its binding. Any attraction in DFT's layers is left out, unless single atoms gather into islands. A gas with a calculated vapour pressure counts as volatile above 1e-4 Pa, a sharp switch that can itself start or stop the growth. Only this cycle's own layers lend their curves, so another cycle on this face may crowd the same fragment differently. A molecule that may lie on top of the layer takes almost no room, so one that evaporates slowly can pile up past a layer. A metal complex's saddle is raised as its reactants are, and any other by the mean of its two sides. There are no hydrogen bonds between unlike species, so NH3 and H2O are hindered too much. In 5678 of our rev-vdW-DF2 calculations of a fragment or a saddle in a layer of another, made after this rule was chosen, the mean rise was 0.52 eV, and 0.80 eV by this rule, whose mean error was 0.50 eV (77% of the rises' mean size). 40% of those layers were of O, CO, Cl or F, and 75% on pure metals. A full layer can jam, since a step's products need their whole size in it, which can give a false lack of growth. Growth can be very sensitive to those sizes: making one residue 7% smaller cut one cycle's a hundredfold, and giving fragments that differ only in H their own sizes, in place of one, moved some onsets by over 200 K, in several functionals alike. The model also assumes that H crowds only H, that bare metal atoms crowd only each other, that a co-reactant's own O, N, halogen, Si, B, Al or Zn species crowd only each other (but for O beside a halide or oxide precursor), and that all the rest crowd each other. In DFT's layers those groups do crowd each other. The assumption stands in for a real layer's defects and for reactions on top of it, so the groups' amounts can add up to more than a real face holds. One further run has a single group. Where a layer was calculated in two cells, and its lone fragment binds more strongly in the wider one than in the narrower, that gain is left out, as is any smaller repulsion."}, "checks_against_measurements": ["This model missed our pass mark against published processes (70% of each outcome right, and temperatures within 50 K, better than guessing their median and 75% in order). So did an earlier version, whose cases guided its changes. It ran at its own doses, on flat faces, and is fitted to no case, but wasn't built blind to any. Growth counted, self-limited or not, at any temperature that the paper tried, unless one foreign solid stayed favoured. The figures are rev-vdW-DF2's. Its new cases are too few for a pass. Of 6 processes that grew the metal, it grew it in 3, but all of those are just old cases with one more dose. In 6 that grew an oxide or a nitride, it grew no metal, but nothing else either. For 7 precursors, its temperatures of decomposition were a mean 219 K from the published ones (42% of the absolute temperature; +162 K with its sign), or 120 K (23%; +40 K) if their carbon can become graphite, against 85 K for guessing their median. Many of the published ones are only upper bounds, and one is disputed. On the old cases, which are no test of the changes, it grew the metal in 19 of the 24 that did (RPBE in 4, and rev-vdW-DF2 in 2 if every adsorbate crowds every other), and wrongly in 3 of the 11 that didn't. It was off by 78 K (16%; +58 K) in 18 lowest reported temperatures of growth, against 47 K for guessing, and by 267 K (50%; +255 K) in 8 of decomposition, or 126 K (24%; +37 K) with graphite, against 86 K. Temperatures outside 50 to 650 °C count as those ends, and without graphite 9 of the 15 precursors didn't decompose below 650 °C. Most of the processes that grew the metal burn the ligands of Ru, Rh or Ir, and none confirms the model's growth from a chloride, or of a silicide or an aluminide.", "Against the tabulated enthalpies of 26 whole reactions of 12 precursors (halides, carbonyls and RuO₄), for each molecule of precursor, the mean absolute error was 1.57 eV (47% of the mean size) in rev-vdW-DF2, 1.59 (47%) in r²SCAN+rVV10, 1.94 (57%) in optB88-vdW and 1.76 (52%) in RPBE. Every one was too far uphill in every method, so the methods' spread doesn't show this error. VASP repeated three of them in all but RPBE, and was a further 0.05 to 0.36 eV uphill (2% to 13% of the error). In rev-vdW-DF2, 93 differences between them of over 0.3 eV (5.1 on average) were 15% off, and 95% had the right sign. So rev-vdW-DF2 missed our pass mark (0.5 eV and 15%). For 3 that burn two precursors' ligands, the mean absolute error was 5.53 eV (8.9% of the mean size) in rev-vdW-DF2, 4.46 (7.1%) in r²SCAN+rVV10, 5.67 (9.1%) in optB88-vdW and 4.88 (7.8%) in RPBE. So rev-vdW-DF2 missed our pass mark (the same).", "Against 15 barriers of small molecules on Ru, Rh, Ir and NiAl, derived from measurements (three are those of functionals that match molecular beams, one of them RPBE), the mean absolute error was 0.41 eV (46% of the mean size) in rev-vdW-DF2, 0.50 (55%) in r²SCAN+rVV10, 0.35 (39%) in optB88-vdW and 0.16 (18%) in RPBE. On average rev-vdW-DF2 put the 7 from the gas 0.56 eV (77%) too low, the 5 splittings on the surface 0.29 eV (31%) too low and the 3 recombinations 0.28 eV (22%) too high. In rev-vdW-DF2, 29 differences between them of over 0.2 eV (0.87 on average) were 58% off, and 86% had the right sign. So rev-vdW-DF2 missed our pass mark (0.2 eV and 25%, with differences under 50% off and 85% right in sign). RPBE met it. Trends between faces are barely tested. No measured case had a halogen, a precursor or a large ligand, or was on Mo or a silicide.", "Against 9 binding energies of H, O and small molecules on Ru, Rh and Ir, derived from measurements, the mean absolute error was 0.33 eV (29% of the mean size) in rev-vdW-DF2, 0.49 (43%) in r²SCAN+rVV10, 0.33 (29%) in optB88-vdW and 0.29 (25%) in RPBE. In rev-vdW-DF2, all of them were too strong. RPBE's error is mostly that of NH₃ and two alkanes, which it binds too weakly or not at all. In rev-vdW-DF2, 7 differences between them of over 0.2 eV (0.61 on average) were 25% off, and 100% had the right sign. So rev-vdW-DF2 missed our pass mark (0.2 eV and 25%, with differences under 50% off and 85% right in sign). Trends between faces are barely tested. No measured case had a halogen, a precursor or a large ligand, or was on Mo or a compound."], "this_network": {"fragments": 91, "steps": {"with a saddle": 125, "with no saddle on their lowest proposed path": 1, "with an estimated top": 1}, "layers": 13}, "how_steps_are_given": "Each functional's list is the reaction energy and the barrier (electronic, in eV), and log10 of the rate constant per second at 200, 300 and 400 °C. All are for the bare face, and count from reactants that lie apart, so crowding changes them. A rate is the constant times each reactant's coverage, and a landing's is for one site at its dose's pressure. The bonds and the prefactor are rev-vdW-DF2's, and the prefactor goes with the electronic barrier at 300 °C. The lists of fastest steps rank only scissions, chosen transfers and desorption, and not additions or most other reverse steps, which may be faster.", "cycle": {"simulation": "rev-vdW-DF2's at 400 °C", "outcome": "self-limited growth, with solid C favoured", "its mean cycle's balance for each Ir atom, to two figures, without traces but with side reactions, which an endless supply of gas can make huge": "Ir(MeCp)(cod)(g) + 30000 HCOOH(g) → Ir(s) + 0.054 cyclo[C(CH2)CHCHCHCH](g) + 18000 CO2(g) + 12000 CO(g) + 18000 H2(g) + 12000 H2O(g)", "route": "One closed route along that cycle's net flows, for one unit of Ir. Others run beside it, so its net reaction needn't be the balance.", "net": {"reaction": "Ir(MeCp)(cod)(g) + 28 HCOOH(g) → Ir(s) + 42 CO(g) + 47/2 H2(g) + 14 H2O(g)", "electronic energy, and free energy at 200, 300 and 400 °C with each gas at 1 bar, in eV": {"rev-vdW-DF2": [45.69, 4.1, -3.07, -10.27], "r²SCAN+rVV10": [49.28, 7.69, 0.52, -6.68], "optB88-vdW": [42.39, 0.8, -6.37, -13.56], "RPBE": [37.51, -4.08, -11.25, -18.44]}, "agreement": "The functionals disagree on the sign at 300 °C, where they differ by up to 11.77 eV, or 222% of its mean size.", "by_other_methods": {"about": "Enthalpy at 298 K, partly from measurement. The gases and the solid's free atoms are in each method, in Gaussians, with rev-vdW-DF2's vibrations. The atoms condense by their elements' measured enthalpies of sublimation (CRC Handbook, 2000), and a compound forms from its elements in rev-vdW-DF2. It has no spin–orbit coupling, whose lowering of a heavy atom would put deposition further downhill. No rate or simulation uses it. Against the tabulated enthalpies of 12 reductions of gaseous halides and oxides by H₂, the mean absolute error was 0.46 eV (20% of the mean size) in ωB97M-V, 0.55 (23%) in ωB97M(2) and 0.35 (15%) in CCSD(T). So ωB97M-V missed our pass mark (0.5 eV and 15%). On the 26 reactions by which the slabs' methods were checked, the mean absolute error was 0.72 eV (21% of the mean size) in ωB97M-V, 0.85 (25%) in ωB97M(2) and 0.32 (9.4%) in CCSD(T). On the 3 that burn ligands, the mean absolute error was 1.68 eV (2.7% of the mean size) in ωB97M-V, 1.68 (2.7%) in ωB97M(2) and 0.32 (2.1%) in CCSD(T) (on the 1 that gave a value). No scored case had Rh or Ir.", "enthalpy_at_25_°C_eV": {"CCSD(T)": 23.69, "ωB97M-V": 27.1, "ωB97M(2)": 26.41}}}, "doses": [{"dose": "Ir(MeCp)(cod)", "sum": "Ir(MeCp)(cod)(g) → Ir(s) + 5/2 CCHCHCC* + 1/2 CHCHC* + 13/2 H2(g)", "steps": [{"step": "Ir(MeCp)(cod)(g) → Ir(MeCp)(cod)*", "rev-vdW-DF2": [-4.37, 0.0, 3.6, 3.6, 3.5], "r²SCAN+rVV10": [-5.07, 0.0, 3.6, 3.6, 3.5], "optB88-vdW": [-4.25, 0.0, 3.6, 3.6, 3.5], "RPBE": [-1.13, 0.0, 3.6, 3.6, 3.5]}, {"step": "Ir(MeCp)(cod)* → Ir(cyclo[CCH2CH2CHCHCH2CH2CH])(MeCp)* + H*", "rev-vdW-DF2": [-1.44, 0.33, 10.6, 11.1, 11.4], "r²SCAN+rVV10": [-1.69, 0.28, 11.2, 11.5, 11.8], "optB88-vdW": [-1.32, 0.44, 9.5, 10.1, 10.6], "RPBE": [-1.44, 0.38, 10.1, 10.6, 11.0], "bonds_at_the_saddle": "C–H 1.40 Å", "log10_prefactor": 14.0}, {"step": "Ir(cyclo[CCH2CH2CHCHCH2CH2CH])(MeCp)* → Ir(MeCp)* + cyclo[CCH2CH2CHCHCH2CH2CH]*", "rev-vdW-DF2": [-0.39, 0.05, 12.3, 12.4, 12.4], "r²SCAN+rVV10": [-0.48, 0.05, 12.3, 12.3, 12.4], "optB88-vdW": [-0.41, 0.05, 12.2, 12.3, 12.4], "RPBE": [-0.9, 0.04, 12.4, 12.5, 12.5], "bonds_at_the_saddle": "Ir–C 2.52 Å", "log10_prefactor": 12.8}, {"step": "cyclo[CCH2CH2CHCHCH2CH2CH]* → cyclo[CCH2CH2CCHCH2CH2CH]* + H*", "rev-vdW-DF2": [-0.38, 0.25, 11.1, 11.4, 11.6], "r²SCAN+rVV10": [-0.35, 0.33, 10.2, 10.7, 11.0], "optB88-vdW": [-0.34, 0.3, 10.6, 11.0, 11.3], "RPBE": [-0.25, 0.38, 9.7, 10.2, 10.6], "bonds_at_the_saddle": "C–H 1.55 Å", "log10_prefactor": 13.6}, {"step": "cyclo[CCH2CH2CCHCH2CH2CH]* → cyclo[CCCH2CH2CCHCH2CH2]* + H*", "rev-vdW-DF2": [-0.88, 0.03, 13.0, 13.1, 13.1], "r²SCAN+rVV10": [-1.05, 0.0, 13.0, 13.1, 13.1], "optB88-vdW": [-0.81, 0.1, 12.6, 12.7, 12.7], "RPBE": [-0.87, 0.04, 13.0, 13.1, 13.1], "bonds_at_the_saddle": "C–H 1.32 Å", "log10_prefactor": 13.3}, {"step": "cyclo[CCCH2CH2CCHCH2CH2]* → cyclo[CCCH2CH2CHCCH2CH]* + H*", "rev-vdW-DF2": [-0.27, 0.73, 6.5, 7.6, 8.5], "r²SCAN+rVV10": [-0.33, 0.73, 6.5, 7.7, 8.5], "optB88-vdW": [-0.19, 0.83, 5.4, 6.8, 7.7], "RPBE": [-0.15, 0.87, 5.1, 6.5, 7.5], "bonds_at_the_saddle": "C–H 1.57 Å", "log10_prefactor": 14.1}, {"step": "cyclo[CCCH2CH2CHCCH2CH]* → CCH2CH2CHCCH2CHC*", "rev-vdW-DF2": [-0.14, 0.92, 3.9, 5.6, 6.7], "r²SCAN+rVV10": [-0.28, 0.89, 4.2, 5.8, 6.9], "optB88-vdW": [-0.09, 0.93, 3.8, 5.4, 6.6], "RPBE": [-0.01, 0.87, 4.4, 6.0, 7.1], "bonds_at_the_saddle": "C–C 1.93 Å", "log10_prefactor": 13.6}, {"step": "CCH2CH2CHCCH2CHC* → CCH2CH2CCCH2CHC* + H*", "rev-vdW-DF2": [-0.63, 0.95, 4.4, 5.9, 7.0], "r²SCAN+rVV10": [-0.73, 0.95, 4.4, 5.9, 7.0], "optB88-vdW": [-0.57, 1.18, 2.0, 4.0, 5.3], "RPBE": [-0.8, 1.49, -1.3, 1.2, 2.9], "bonds_at_the_saddle": "C–H 1.43 Å", "log10_prefactor": 14.3}, {"step": "CCH2CH2CCCH2CHC* → CCH2CH2C* + CCH2CHC*", "rev-vdW-DF2": [-0.3, 1.37, -1.0, 1.4, 3.2], "r²SCAN+rVV10": [-0.43, 1.38, -1.2, 1.3, 3.0], "optB88-vdW": [-0.28, 1.46, -2.0, 0.6, 2.4], "RPBE": [0.0, 1.69, -4.4, -1.4, 0.7], "bonds_at_the_saddle": "C–C 1.83 Å", "log10_prefactor": 13.4}, {"step": "Ir(MeCp)* → Ir(cyclo[C(CH2)CHCHCHCH])* + H*", "rev-vdW-DF2": [-0.97, 0.59, 7.3, 8.2, 8.8], "r²SCAN+rVV10": [-1.11, 0.53, 7.9, 8.6, 9.2], "optB88-vdW": [-0.8, 0.7, 6.1, 7.2, 7.9], "RPBE": [-0.55, 0.72, 5.9, 7.0, 7.8], "bonds_at_the_saddle": "C–H 1.41 Å", "log10_prefactor": 13.3}, {"step": "Ir(cyclo[C(CH2)CHCHCHCH])* → Ir* + cyclo[C(CH2)CHCHCHCH]*", "rev-vdW-DF2": [0.44, 1.07, 2.3, 4.2, 5.6], "r²SCAN+rVV10": [0.45, 1.15, 1.6, 3.6, 5.0], "optB88-vdW": [0.39, 1.08, 2.2, 4.1, 5.5], "RPBE": [0.45, 1.22, 0.8, 3.0, 4.5], "bonds_at_the_saddle": "Ir–C 2.22 Å", "log10_prefactor": 13.7}, {"step": "cyclo[C(CH2)CHCHCHCH]* → cyclo[C(CH)CHCHCHCH]* + H*", "rev-vdW-DF2": [0.14, 0.82, 5.6, 6.8, 7.7], "r²SCAN+rVV10": [0.05, 0.83, 5.5, 6.7, 7.7], "optB88-vdW": [0.23, 0.95, 4.2, 5.7, 6.8], "RPBE": [0.29, 0.91, 4.6, 6.0, 7.0], "bonds_at_the_saddle": "C–H 1.53 Å", "log10_prefactor": 14.0}, {"step": "cyclo[C(CH)CHCHCHCH]* → cyclo[C(C)CHCHCHCH]* + H*", "rev-vdW-DF2": [-0.51, 0.39, 10.3, 10.8, 11.2], "r²SCAN+rVV10": [-0.62, 0.35, 10.8, 11.2, 11.5], "optB88-vdW": [-0.39, 0.5, 9.1, 9.8, 10.4], "RPBE": [-0.47, 0.35, 10.8, 11.2, 11.5], "bonds_at_the_saddle": "C–H 1.46 Å", "log10_prefactor": 14.3}, {"step": "cyclo[C(C)CHCHCHCH]* → cyclo[C(C)CCHCHCH]* + H*", "rev-vdW-DF2": [-0.04, 0.87, 4.8, 6.3, 7.3], "r²SCAN+rVV10": [-0.24, 0.75, 6.1, 7.4, 8.2], "optB88-vdW": [0.0, 0.93, 4.2, 5.8, 6.9], "RPBE": [-0.03, 0.92, 4.4, 5.9, 7.0], "bonds_at_the_saddle": "C–H 1.42 Å", "log10_prefactor": 14.0}, {"step": "cyclo[C(C)CCHCHCH]* → CCHCHCHCC*", "rev-vdW-DF2": [0.02, 1.22, 1.4, 3.5, 5.0], "r²SCAN+rVV10": [0.06, 1.24, 1.2, 3.3, 4.9], "optB88-vdW": [0.12, 1.37, -0.2, 2.2, 3.9], "RPBE": [0.21, 1.53, -1.9, 0.8, 2.7], "bonds_at_the_saddle": "C–C 2.03 Å", "log10_prefactor": 14.3}, {"step": "CCHCHCHCC* → CCHCHCHC* + C*", "rev-vdW-DF2": [-0.17, 0.95, 4.1, 5.8, 7.1], "r²SCAN+rVV10": [-0.2, 1.05, 3.0, 4.9, 6.3], "optB88-vdW": [-0.22, 0.74, 6.4, 7.7, 8.7], "RPBE": [-0.15, 0.5, 8.9, 9.8, 10.5], "bonds_at_the_saddle": "C–C 2.07 Å", "log10_prefactor": 14.2}, {"step": "CCHCHCHC* → CCHCHCC* + H*", "rev-vdW-DF2": [-0.01, 0.83, 5.9, 7.2, 8.1], "r²SCAN+rVV10": [-0.2, 0.75, 6.8, 7.9, 8.8], "optB88-vdW": [0.1, 0.96, 4.5, 6.0, 7.1], "RPBE": [-0.12, 0.91, 5.0, 6.5, 7.5], "bonds_at_the_saddle": "C–H 1.61 Å", "log10_prefactor": 14.5}, {"step": "CCH2CH2C* → CCH2CHC* + H*", "rev-vdW-DF2": [-0.06, 0.94, 4.4, 6.0, 7.0], "r²SCAN+rVV10": [-0.15, 0.89, 4.9, 6.4, 7.4], "optB88-vdW": [0.01, 1.06, 3.1, 4.9, 6.1], "RPBE": [-0.04, 1.08, 2.9, 4.7, 6.0], "bonds_at_the_saddle": "C–H 1.42 Å", "log10_prefactor": 14.2}, {"step": "CCH2CHC* → CCHCHC* + H*", "times": "2", "rev-vdW-DF2": [-0.28, 0.95, 4.3, 5.8, 6.9], "r²SCAN+rVV10": [-0.36, 0.94, 4.4, 5.9, 7.0], "optB88-vdW": [-0.15, 1.11, 2.6, 4.4, 5.7], "RPBE": [-0.19, 1.2, 1.7, 3.6, 5.0], "bonds_at_the_saddle": "C–H 1.52 Å", "log10_prefactor": 14.2}, {"step": "CCHCHC* → CHCHC* + C*", "times": "1/2", "rev-vdW-DF2": [-0.35, 1.17, 1.0, 3.1, 4.6], "r²SCAN+rVV10": [-0.51, 1.11, 1.6, 3.6, 5.0], "optB88-vdW": [-0.35, 1.21, 0.6, 2.8, 4.3], "RPBE": [-0.3, 1.25, 0.2, 2.4, 4.0], "bonds_at_the_saddle": "C–C 1.73 Å", "log10_prefactor": 13.4}, {"step": "CCHCHC* + C* → CCHCHCC*", "times": "3/2", "rev-vdW-DF2": [0.04, 1.32, -0.5, 1.9, 3.7], "r²SCAN+rVV10": [0.12, 1.47, -2.1, 0.6, 2.5], "optB88-vdW": [0.05, 1.19, 0.8, 3.0, 4.6], "RPBE": [0.05, 1.17, 1.1, 3.3, 4.8], "bonds_at_the_saddle": "C–C 2.39 Å", "log10_prefactor": 13.5}, {"step": "2 H* → H2*, with no saddle by assumption", "times": "13/2", "note": "Many starts of H2* fell apart as they relaxed on the learned potential PET-MAD, so the simulation lets it split and rejoin with no saddle, beside any path that has one. DFT didn't test that.", "reaction_energy_eV": {"rev-vdW-DF2": 1.48, "r²SCAN+rVV10": 1.76, "optB88-vdW": 1.35, "RPBE": 1.31}}, {"step": "H2* → H2(g)", "times": "13/2", "rev-vdW-DF2": [0.06, 0.06, 11.6, 11.6, 11.5], "r²SCAN+rVV10": [0.07, 0.07, 11.5, 11.5, 11.4], "optB88-vdW": [0.07, 0.07, 11.4, 11.4, 11.4], "RPBE": [-0.02, 0.0, 12.4, 12.2, 12.1], "log10_prefactor": 12.1}, {"step": "Ir* → Ir(s)", "reaction_energy_eV": {"rev-vdW-DF2": -0.52, "r²SCAN+rVV10": -0.51, "optB88-vdW": -0.49, "RPBE": -0.47}}]}, {"dose": "HCOOH", "sum": "5/2 CCHCHCC* + 28 HCOOH(g) + 1/2 CHCHC* → 42 CO(g) + 17 H2(g) + 14 H2O(g)", "steps": [{"step": "CCHCHCC* → CCHCHC* + C*", "times": "5/2", "rev-vdW-DF2": [-0.04, 1.28, 0.4, 2.7, 4.4], "r²SCAN+rVV10": [-0.12, 1.35, -0.3, 2.1, 3.8], "optB88-vdW": [-0.05, 1.14, 1.9, 4.0, 5.4], "RPBE": [-0.05, 1.12, 2.1, 4.1, 5.5], "bonds_at_the_saddle": "C–C 2.39 Å", "log10_prefactor": 14.0}, {"step": "CCHCHC* → CHCHC* + C*", "times": "5/2", "values": "as above"}, {"step": "HCOOH(g) → HCOOH*", "times": "28", "rev-vdW-DF2": [-1.11, 0.0, 5.1, 5.0, 5.0], "r²SCAN+rVV10": [-1.35, 0.0, 5.1, 5.0, 5.0], "optB88-vdW": [-1.12, 0.0, 5.1, 5.0, 5.0], "RPBE": [-0.47, 0.0, 5.1, 5.0, 4.9]}, {"step": "CHCHC* → CHC* + CH*", "times": "3", "rev-vdW-DF2": [-0.16, 1.4, -1.1, 1.4, 3.2], "r²SCAN+rVV10": [-0.22, 1.37, -0.8, 1.6, 3.4], "optB88-vdW": [-0.1, 1.43, -1.5, 1.1, 2.9], "RPBE": [-0.15, 1.45, -1.6, 1.0, 2.8], "bonds_at_the_saddle": "C–C 2.07 Å", "log10_prefactor": 13.7}, {"step": "HCOOH* → COOH* + H*", "times": "28", "rev-vdW-DF2": [-1.01, 0.1, 11.7, 11.8, 11.9], "r²SCAN+rVV10": [-1.17, 0.06, 12.1, 12.1, 12.2], "optB88-vdW": [-0.94, 0.16, 11.1, 11.3, 11.5], "RPBE": [-0.99, 0.21, 10.6, 10.9, 11.1], "bonds_at_the_saddle": "C–H 1.16 Å", "log10_prefactor": 12.7}, {"step": "COOH* → CO* + OH*", "times": "28", "rev-vdW-DF2": [-1.0, 0.43, 9.3, 10.0, 10.6], "r²SCAN+rVV10": [-1.12, 0.46, 8.9, 9.7, 10.3], "optB88-vdW": [-1.03, 0.4, 9.6, 10.3, 10.8], "RPBE": [-1.04, 0.41, 9.5, 10.2, 10.7], "bonds_at_the_saddle": "C–O 1.62 Å", "log10_prefactor": 13.8}, {"step": "CHC* → CH* + C*", "times": "3", "rev-vdW-DF2": [0.23, 1.35, -0.8, 1.7, 3.4], "r²SCAN+rVV10": [0.16, 1.33, -0.7, 1.8, 3.5], "optB88-vdW": [0.19, 1.31, -0.4, 1.9, 3.6], "RPBE": [0.15, 1.32, -0.5, 1.9, 3.6], "bonds_at_the_saddle": "C–C 2.28 Å", "log10_prefactor": 13.5}, {"step": "CH* → C* + H*", "times": "6", "rev-vdW-DF2": [0.05, 0.94, 4.4, 6.0, 7.1], "r²SCAN+rVV10": [-0.08, 0.89, 4.9, 6.4, 7.4], "optB88-vdW": [0.09, 0.99, 3.9, 5.5, 6.7], "RPBE": [0.12, 0.99, 3.9, 5.5, 6.7], "bonds_at_the_saddle": "C–H 1.51 Å", "log10_prefactor": 14.2}, {"step": "2 OH* → H2O* + O*", "times": "14", "rev-vdW-DF2": [0.44, 0.77, 5.8, 7.1, 7.9], "r²SCAN+rVV10": [0.52, 0.92, 4.2, 5.7, 6.8], "optB88-vdW": [0.45, 0.79, 5.6, 6.9, 7.8], "RPBE": [0.38, 0.66, 7.0, 8.0, 8.7], "bonds_at_the_saddle": "O–H 1.16 Å, H–O 1.27 Å", "log10_prefactor": 13.8}, {"step": "H2O* → H2O(g)", "times": "14", "rev-vdW-DF2": [0.72, 0.72, 7.8, 9.0, 9.7], "r²SCAN+rVV10": [0.9, 0.9, 5.9, 7.4, 8.4], "optB88-vdW": [0.71, 0.71, 8.0, 9.1, 9.8], "RPBE": [0.29, 0.29, 12.4, 12.8, 13.0], "log10_prefactor": 15.3}, {"step": "C* + O* → CO*", "times": "14", "rev-vdW-DF2": [-0.77, 1.3, -0.9, 1.5, 3.2], "r²SCAN+rVV10": [-0.7, 1.4, -1.9, 0.7, 2.5], "optB88-vdW": [-0.83, 1.34, -1.3, 1.1, 2.9], "RPBE": [-1.08, 1.45, -2.5, 0.2, 2.1], "bonds_at_the_saddle": "C–O 1.97 Å", "log10_prefactor": 13.0}, {"step": "CO* → CO(g)", "times": "42", "rev-vdW-DF2": [2.45, 2.45, -9.7, -5.3, -2.3], "r²SCAN+rVV10": [2.71, 2.71, -12.5, -7.6, -4.2], "optB88-vdW": [2.4, 2.4, -9.1, -4.8, -1.9], "RPBE": [2.14, 2.14, -6.4, -2.6, 0.1], "log10_prefactor": 16.2}, {"step": "2 H* → H2*, with no saddle by assumption", "times": "17", "values": "as above"}, {"step": "H2* → H2(g)", "times": "17", "values": "as above"}]}]}, "competing_reactions": {"fastest_steps_of_each_reactant_and_ligand": {"Ir(MeCp)(cod)*": [{"step": "Ir(MeCp)(cod)* → Ir(cyclo[CCH2CH2CHCHCH2CH2CH])(MeCp)* + H*", "values": "as above"}, {"step": "Ir(MeCp)(cod)* → Ir(cod)* + (MeCp)*", "rev-vdW-DF2": [-1.59, 0.29, 10.1, 10.6, 11.0], "r²SCAN+rVV10": [-1.69, 0.26, 10.5, 10.9, 11.2], "optB88-vdW": [-1.6, 0.37, 9.3, 9.9, 10.4], "RPBE": [-2.12, 0.3, 10.1, 10.6, 10.9], "bonds_at_the_saddle": "Ir–C 2.56 Å", "log10_prefactor": 13.2}, {"step": "Ir(MeCp)(cod)* → Ir(cyclo[C(CH2)CHCHCHCH])(cod)* + H*", "rev-vdW-DF2": [-1.01, 0.5, 8.8, 9.5, 10.0], "r²SCAN+rVV10": [-1.21, 0.44, 9.3, 9.9, 10.4], "optB88-vdW": [-0.88, 0.66, 7.0, 8.0, 8.7], "RPBE": [-0.77, 0.62, 7.5, 8.4, 9.1], "bonds_at_the_saddle": "C–H 1.44 Å", "log10_prefactor": 13.8}, {"step": "Ir(MeCp)(cod)* → Ir(MeCp)(cod)(g)", "rev-vdW-DF2": [4.37, 4.37, -27.1, -18.9, -13.2], "r²SCAN+rVV10": [5.07, 5.07, -34.6, -25.1, -18.4], "optB88-vdW": [4.25, 4.25, -25.8, -17.8, -12.2], "RPBE": [1.13, 1.13, 7.4, 9.6, 11.1], "log10_prefactor": 19.5}], "HCOOH*": [{"step": "HCOOH* → COOH* + H*", "values": "as above"}, {"step": "HCOOH* → HCOO* + H*", "rev-vdW-DF2": [-1.2, 0.24, 11.6, 11.8, 11.9], "r²SCAN+rVV10": [-1.36, 0.28, 11.2, 11.4, 11.7], "optB88-vdW": [-1.18, 0.24, 11.6, 11.8, 12.0], "RPBE": [-1.13, 0.2, 12.0, 12.1, 12.2], "bonds_at_the_saddle": "O–H 1.57 Å", "log10_prefactor": 13.9}, {"step": "HCOOH* → HCO* + OH*", "rev-vdW-DF2": [-0.89, 0.48, 7.0, 7.8, 8.4], "r²SCAN+rVV10": [-1.03, 0.46, 7.2, 8.0, 8.5], "optB88-vdW": [-0.88, 0.47, 7.0, 7.8, 8.4], "RPBE": [-0.78, 0.7, 4.6, 5.9, 6.8], "bonds_at_the_saddle": "C–O 1.90 Å", "log10_prefactor": 12.0}, {"step": "HCOOH* → HCOOH(g)", "rev-vdW-DF2": [1.11, 1.11, 5.1, 7.1, 8.4], "r²SCAN+rVV10": [1.35, 1.35, 2.7, 5.0, 6.7], "optB88-vdW": [1.12, 1.12, 5.0, 7.0, 8.3], "RPBE": [0.47, 0.47, 12.0, 12.7, 13.1], "log10_prefactor": 16.9}], "(MeCp)*": [{"step": "(MeCp)* → cyclo[C(CH2)CHCHCHCH]* + H*", "rev-vdW-DF2": [-0.5, 0.65, 7.9, 8.9, 9.7], "r²SCAN+rVV10": [-0.65, 0.67, 7.7, 8.7, 9.5], "optB88-vdW": [-0.44, 0.6, 8.5, 9.4, 10.1], "RPBE": [-0.28, 0.65, 7.9, 8.9, 9.6], "bonds_at_the_saddle": "C–H 2.47 Å", "log10_prefactor": 14.6}], "cod*": [{"step": "cod* → cyclo[CCH2CH2CHCHCH2CH2CH]* + H*", "rev-vdW-DF2": [-0.42, 0.41, 9.7, 10.2, 10.5], "r²SCAN+rVV10": [-0.59, 0.38, 10.0, 10.5, 10.8], "optB88-vdW": [-0.26, 0.58, 7.8, 8.7, 9.2], "RPBE": [-0.3, 0.65, 7.2, 8.1, 8.8], "bonds_at_the_saddle": "C–H 1.49 Å", "log10_prefactor": 13.8}, {"step": "cod* → cod(g)", "rev-vdW-DF2": [3.26, 3.26, -15.5, -9.5, -5.4], "r²SCAN+rVV10": [3.78, 3.78, -21.0, -14.1, -9.3], "optB88-vdW": [3.17, 3.17, -14.5, -8.7, -4.7], "RPBE": [1.5, 1.5, 3.3, 5.9, 7.8], "log10_prefactor": 19.1}]}, "the_precursor_alone": {"about": "One dose and purge of the precursor on the clean face at 400 °C, in rev-vdW-DF2's simulation.", "gases_given_off_less_taken_up_per_nm2": {"H2(g)": 8.5, "Ir(MeCp)(cod)(g)": -1.4, "C2H2(g)": 0.096}, "left_on_each_nm2": {"CCHCHCC*": 3.0, "CHCHC*": 1.1, "CCH2CH2CCCH2CHC*": 0.075}, "one_of_its_routes": "Ir(MeCp)(cod)(g) → Ir(s) + 5/2 CCHCHCC* + 1/2 CHCHC* + 13/2 H2(g)", "steps": [{"step": "Ir(MeCp)(cod)(g) → Ir(MeCp)(cod)*", "values": "as above"}, {"step": "Ir(MeCp)(cod)* → Ir(cyclo[CCH2CH2CHCHCH2CH2CH])(MeCp)* + H*", "values": "as above"}, {"step": "Ir(cyclo[CCH2CH2CHCHCH2CH2CH])(MeCp)* → Ir(MeCp)* + cyclo[CCH2CH2CHCHCH2CH2CH]*", "values": "as above"}, {"step": "cyclo[CCH2CH2CHCHCH2CH2CH]* → cyclo[CCH2CH2CCHCH2CH2CH]* + H*", "values": "as above"}, {"step": "cyclo[CCH2CH2CCHCH2CH2CH]* → cyclo[CCCH2CH2CCHCH2CH2]* + H*", "values": "as above"}, {"step": "cyclo[CCCH2CH2CCHCH2CH2]* → cyclo[CCCH2CH2CHCCH2CH]* + H*", "values": "as above"}, {"step": "cyclo[CCCH2CH2CHCCH2CH]* → CCH2CH2CHCCH2CHC*", "values": "as above"}, {"step": "CCH2CH2CHCCH2CHC* → CCH2CH2CCCH2CHC* + H*", "values": "as above"}, {"step": "CCH2CH2CCCH2CHC* → CCH2CH2C* + CCH2CHC*", "values": "as above"}, {"step": "Ir(MeCp)* → Ir(cyclo[C(CH2)CHCHCHCH])* + H*", "values": "as above"}, {"step": "Ir(cyclo[C(CH2)CHCHCHCH])* → Ir* + cyclo[C(CH2)CHCHCHCH]*", "values": "as above"}, {"step": "cyclo[C(CH2)CHCHCHCH]* → cyclo[C(CH)CHCHCHCH]* + H*", "values": "as above"}, {"step": "cyclo[C(CH)CHCHCHCH]* → cyclo[C(C)CHCHCHCH]* + H*", "values": "as above"}, {"step": "cyclo[C(C)CHCHCHCH]* → cyclo[C(C)CCHCHCH]* + H*", "values": "as above"}, {"step": "cyclo[C(C)CCHCHCH]* → CCHCHCHCC*", "values": "as above"}, {"step": "CCHCHCHCC* → CCHCHCHC* + C*", "values": "as above"}, {"step": "CCHCHCHC* → CCHCHCC* + H*", "values": "as above"}, {"step": "CCH2CH2C* → CCH2CHC* + H*", "values": "as above"}, {"step": "CCH2CHC* → CCHCHC* + H*", "times": "2", "values": "as above"}, {"step": "CCHCHC* → CHCHC* + C*", "times": "1/2", "values": "as above"}, {"step": "CCHCHC* + C* → CCHCHCC*", "times": "3/2", "values": "as above"}, {"step": "2 H* → H2*, with no saddle by assumption", "times": "13/2", "values": "as above"}, {"step": "H2* → H2(g)", "times": "13/2", "values": "as above"}, {"step": "Ir* → Ir(s)", "values": "as above"}]}, "by_thermodynamics": {"about": "Each reactant's most favourable overall reaction by itself or with the film, whatever its rate, among the calculated solids and this network's gases, by rev-vdW-DF2's free energy at 300 °C.", "Ir(MeCp)(cod)": {"reaction": "Ir(MeCp)(cod)(g) → Ir(s) + 37/4 C(s) + 19/4 CH4(g)", "electronic energy, and free energy at 200, 300 and 400 °C with each gas at 1 bar, in eV": {"rev-vdW-DF2": [-5.68, -8.34, -8.84, -9.31], "r²SCAN+rVV10": [-5.86, -8.53, -9.02, -9.5], "optB88-vdW": [-5.87, -8.53, -9.03, -9.5], "RPBE": [-5.0, -7.67, -8.16, -8.64]}, "agreement": "The functionals agree on the sign at 300 °C, where they differ by up to 0.87 eV, or 10% of its mean size."}, "HCOOH": {"reaction": "HCOOH(g) → 3/4 CO2(g) + 1/4 CH4(g) + 1/2 H2O(g)", "electronic energy, and free energy at 200, 300 and 400 °C with each gas at 1 bar, in eV": {"rev-vdW-DF2": [-0.48, -0.78, -0.84, -0.9], "r²SCAN+rVV10": [-0.51, -0.81, -0.87, -0.93], "optB88-vdW": [-0.5, -0.8, -0.86, -0.92], "RPBE": [-0.62, -0.92, -0.98, -1.04]}, "agreement": "The functionals agree on the sign at 300 °C, where they differ by up to 0.14 eV, or 16% of its mean size."}}, "decomposition_in_the_gas": {"method": "Single points in Gaussian bases in our DFT code, on PBE0-D3(BJ) structures, for the single steps that a search with the learned potential OrbMol-v2 found likeliest. Saddles have transition-state theory's rates, and bonds that break without one a ceiling, from rejoining at every collision. The rates are for 10 Pa of the vapour in 100 Pa of N2, and are forward ones alone, so less is lost where the products rejoin. Surfaces, chains and routes of several steps aren't counted, and can be far faster. Against 5 measured rates of silanes' and aluminium alkyls' eliminations at high pressure, the rates were off by a mean factor of 18.1 in ωB97M-V, 19.8 in PBE0-D3(BJ) and 86.0 in r²SCAN-D4. As free-energy barriers, in ωB97M-V, 8 differences between them of over 0.2 eV (0.68 on average) were 29% off, and 100% had the right sign. So ωB97M-V missed our pass mark (tenfold, with differences under 50% off and 85% right in sign). No transition metal's rate was checked, nor the slowing at low pressure. These rates aren't in the simulation.", "Ir(MeCp)(cod)": {"fastest_at_400_°C": "Ir(MeCp)(cod) → Ir(cyclo[CH2CH2CHCHCH2CHCHCH])(MeCp) + H", "doubts": ["A cyclic diene can pass its hydrogens to the metal and on to another ligand, or lose them as H2, in several steps, which the total lacks."], "log10 of a ceiling on the calculated channels' forward rate per second at 200, 300 and 400 °C": {"ωB97M-V": [-23.8, -17.2, -12.4], "PBE0-D3(BJ)": [-21.4, -15.3, -10.9], "r²SCAN-D4": [-20.0, -14.2, -10.0], "ωB97M(2)": [-23.6, -16.8, -12.2]}}, "HCOOH": {"fastest_at_400_°C": "HCOOH → H2O + CO", "log10 of the calculated channels' forward rate per second at 200, 300 and 400 °C": {"ωB97M-V": [-18.4, -13.1, -9.4], "PBE0-D3(BJ)": [-18.0, -12.8, -9.1], "r²SCAN-D4": [-16.7, -11.7, -8.2], "ωB97M(2)": [-18.3, -13.0, -9.3], "CCSD(T)": [-18.4, -13.1, -9.3]}}}}, "simulated_growth": {"about": "Simulated every 25 °C. Growth is the metal's atoms a nm² in the last cycle, and counts from 0.15. It's unlimited, as in chemical vapour deposition, if it's over 30 or if a dose of the precursor by itself still deposits over a quarter as much after 200 to 1,900 s of it, on the shared steps, which lack any traps or routes that this cycle's add. That deposit may then still be changing, by tenfold or more. What one reactant deposits otherwise is named at about that share, and etching is a net loss of the metal. Such rates assume an endless supply of gas. Self-limited growth needn't be saturated, since the cycle may clear the residues that stop a reactant by itself. A window is where growth is self-limited, the metal's share of the deposit is within 9 at.% of the film's, the precursor doesn't go on depositing with its residues, and no foreign solid is named. One is named only if it's favoured at the end of every dose (in unlimited growth, of the precursor's), among the elements and the incomplete set of compounds, nearly all binary, that were calculated. The face also has to hold over one atom a nm² of each of its foreign elements, even if only in whole ligands, so a solid may be favoured within a window too. Of several, the one that gains most for each of its atoms is named, though another may be more stable. Where the cycles swing, and no solid passes that test in all of them, one that passes it in over half of them is named. All four functionals put every checked deposition from a halide, a carbonyl or RuO4 too far uphill, by about half of its enthalpy's mean size, so a lack of growth, or etching, may be false even where they agree.", "doubt": "In the model all sites are alike, and each fragment and top has the best place that was found, so on this face every site can act as the step's edge, and the terraces have no paths of their own. As the precursor lands, a ligand already lets go of much of its hold on the metal, so its binding includes that, and its first barriers aren't those of the whole molecule. Whether a search finds such a form is partly chance, and can make similar precursors' binding differ by over 2 eV. The precursor's carbon has no sink in the model's main runs, so any that stays shuts the face, and limits the growth by assumption. A lack of deposition by the precursor alone, or a window's upper end, is therefore no sign that it's stable. In the other limit, if its carbon can also become graphite with no barrier, which may be too easy, the precursor alone first goes on depositing at 375 °C in rev-vdW-DF2. Only bare C atoms and chains become graphite, so any other fragments can jam the face, and delay that by over 100 K. At 400 °C in rev-vdW-DF2; 475 °C in r²SCAN+rVV10; 475 °C in optB88-vdW the cycles don't settle, but swing, and their mean is given. Such swings need the model's uniform layer, and may not be real.", "rev-vdW-DF2": {"outcomes": {"50 to 375 °C": "no growth of Ir, with solid C favoured", "400 °C": "self-limited growth, with solid C favoured", "425 to 650 °C": "self-limited growth"}, "°C": [100, 150, 200, 250, 300, 350, 400], "Ir in a cycle": [0, 0, 0, 0, 0, 0, 0.33], "Ir from the precursor alone, with no sink for its carbon": [0, 0, 0, 0, 0, 0, 0], "Ir from the precursor alone, if its residues can form solids, and its carbon graphite, with no barrier": [0, 0, 0, 0, 0.0077, 0, 2.0], "where_the_layer_swings_from_cycle_to_cycle_so_that_the_last_ones'_mean_is_given": "400 °C", "C left in broken ligands by its first dose": [20, 23, 22, 21, 20, 20, 19], "at_375_°C_where_the_cycles_give_no_growth": {"left_on_each_nm2": {"CCHCHCC*": 3.0, "CHCHC*": 1.1, "CCH2CH2CCCH2CHC*": 0.12}}}, "r²SCAN+rVV10": {"outcomes": {"50 to 400 °C": "no growth of Ir, with solid C favoured", "425 to 450 °C": "self-limited growth, with solid C favoured", "475 to 650 °C": "self-limited growth"}, "°C": [100, 150, 200, 250, 300, 350, 400], "Ir in a cycle": [0, 0, 0, 0, 0, 0, 0], "Ir from the precursor alone, with no sink for its carbon": [0.0082, 0, 0, 0, 0, 0, 0], "Ir from the precursor alone, if its residues can form solids, and its carbon graphite, with no barrier": [0.0092, 0, 0, 0, 0, 0.0057, 1.8], "where_the_layer_swings_from_cycle_to_cycle_so_that_the_last_ones'_mean_is_given": "450 to 475 °C", "C left in broken ligands by its first dose": [19, 22, 22, 22, 21, 20, 19], "at_400_°C_where_the_cycles_give_no_growth": {"left_on_each_nm2": {"CCHCHCC*": 3.0, "CHCHC*": 1.1, "CCH2CH2CCCH2CHC*": 0.096}}}, "optB88-vdW": {"outcomes": {"50 to 450 °C": "no growth of Ir, with solid C favoured", "475 to 650 °C": "self-limited growth"}, "°C": [100, 150, 200, 250, 300, 350, 400], "Ir in a cycle": [0, 0, 0, 0, 0, 0, 0], "Ir from the precursor alone, with no sink for its carbon": [0, 0, 0, 0.0076, 0, 0, 0], "Ir from the precursor alone, if its residues can form solids, and its carbon graphite, with no barrier": [0, 0, 0, 0.0082, 0, 0, 2.0], "where_the_layer_swings_from_cycle_to_cycle_so_that_the_last_ones'_mean_is_given": "425 to 475 °C", "C left in broken ligands by its first dose": [20, 23, 22, 22, 21, 20, 20], "at_400_°C_where_the_cycles_give_no_growth": {"left_on_each_nm2": {"CCHCHCC*": 3.1, "CHCHC*": 0.86, "CCH2CH2CCCH2CHC*": 0.18}}}, "RPBE": {"outcomes": {"50 to 250 °C": "no growth of Ir, with solid C favoured", "275 to 325 °C": "self-limited growth, with solid C favoured", "350 to 650 °C": "self-limited growth"}, "°C": [100, 150, 200, 250, 300, 350, 400], "Ir in a cycle": [0, 0, 0, 0.049, 0.51, 0.65, 0.59], "Ir from the precursor alone, with no sink for its carbon": [0.0059, 0, 0, 0, 0, 0, 0], "Ir from the precursor alone, if its residues can form solids, and its carbon graphite, with no barrier": [0.0059, 0, 0.0063, 0.12, 1.1, 5.1, 33], "C left in broken ligands by its first dose": [14, 13, 13, 12, 12, 10, 8.1], "at_250_°C_where_the_cycles_give_no_growth": {"left_on_each_nm2": {"O*": 2.5, "CHCHC*": 1.9, "C2*": 1.1, "CO*": 0.74}, "most_limiting_step": "C* + O* → CO*, in the dose and purge of HCOOH. Its barrier on the bare face is 1.45 eV. Made ten times faster both ways, it raises the growth a few cycles later from 0.049 to 0.075, the most of 36 tried that pile up no residue. Over the last 20 of 200 more cycles the mean growth is 0.076 with that haste, and 0.049 without."}}, "rev-vdW-DF2, if every adsorbate crowds every other": {"50 to 400 °C": "no growth of Ir, with solid C favoured", "425 °C": "self-limited growth, with solid C favoured", "450 to 475 °C": "self-limited growth", "500 to 600 °C": "no growth of Ir, with solid C favoured", "625 to 650 °C": "self-limited growth, with solid C favoured"}}, "one_simulated_cycle": {"about": "The mean of the last 32 of the 100 cycles, which swing, of rev-vdW-DF2's simulation at 400 °C, on each nm². Only the largest amounts are given.", "doses": [{"dose": "Ir(MeCp)(cod)", "gases_given_off_less_taken_up": {"H2(g)": 2.0, "CO(g)": 0.54, "Ir(MeCp)(cod)(g)": -0.33, "cyclo[C(CH2)CHCHCHCH](g)": 0.018, "C2H2(g)": 0.012}, "left_after_its_purge": {"CCHCHCC*": 3.1, "CHCHC*": 1.0, "O*": 0.35}}, {"dose": "HCOOH", "gases_given_off_less_taken_up": {"HCOOH(g)": -9800, "H2(g)": 5800, "CO2(g)": 5800, "CO(g)": 4000, "H2O(g)": 4000}, "left_after_its_purge": {"CCHCHCC*": 2.3, "CHCHC*": 0.8, "CO*": 0.53, "O*": 0.36, "C2*": 0.1}}]}, "simulated_window_up_to_400_°C": {"rev-vdW-DF2": "none", "r²SCAN+rVV10": "none", "optB88-vdW": "none", "RPBE": "350 to 400 °C", "agreement": "The functionals disagree on whether there is one.", "rev-vdW-DF2, if every adsorbate crowds every other": "none", "what the precursor's own deposition leaves of each window if its carbon can also become graphite with no barrier": {"RPBE": "none"}, "self-limited growth, without the window's other conditions": {"rev-vdW-DF2": "400 °C", "r²SCAN+rVV10": "none", "optB88-vdW": "none", "RPBE": "275 to 400 °C"}}}